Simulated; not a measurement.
{"formula": "C7H6CuN4", "space_group": "Cmcm", "property": "lattice thermal conductivity", "of": {"temperature_K": 600}, "method": {"name": "the phonons' Boltzmann equation with three-phonon, four-phonon and isotope scattering but none by spins, and wave-like tunnelling between branches, on forces from r²SCAN+rVV10", "program": "The DFT code, phono3py 4.13 and FourPhonon 1.3, with our own scripts for the force constants", "known_error": "In our tests near 300 K, some in PBEsol, crystals that were too anharmonic for this method or had imaginary modes came out at 0.3 to 4 times the measured value."}, "notes": ["The forces are those of the antiferromagnetic state that was calculated, at 0 K. Heat that the spins carry is left out, and so is their scattering of phonons. That scattering would lower the lattice's part, above all where the spins are disordered. In our test at 300 K, MnF₂, MnO and MnTe, and NiO and Fe₂O₃ with a U, came out at 0.7 to 1.4 times their measured conductivities, but Cr₂O₃ at 3.4 times.", "An element's sites are numbered in the order in which the structure lists them.", "Wavevectors q are in the reciprocal axes of the conventional cell.", "The remaining notes are on the crystal's structure and ground state.", "Without a U, the gap in r²SCAN+rVV10 of a compound with moments on an open d shell can be several times too narrow.", "r²SCAN+rVV10 can choose the wrong magnetic order, or give one to a crystal that really has none."], "caution": "Some of these results are doubtful; see the notes after them.", "values": {"conductivity_W_per_m_K": null}, "structure": {"cell": {"a": 8.863, "b": 11.738, "c": 7.28}, "sites": [["Cu", "4a", 0, 0, 0], ["C", "4c", 0, 0.2652, 0.25], ["C", "8g", 0.1417, 0.3348, 0.25], ["C", "16h", 0.2219, 0.376, 0.0996], ["N", "16h", 0.1576, 0.0645, 0.6576], ["H", "8f", 0, 0.2095, 0.1289], ["H", "16h", 0.1994, 0.3665, 0.5454]], "relaxed_in": "r²SCAN+rVV10", "starting_structure": "a measured one from the Crystallography Open Database"}, "ground_state": {"method": "r²SCAN+rVV10", "program": "dft", "energy_above_hull_meV_per_atom": 271, "magnetic_order": "antiferromagnetic"}, "notes_on_the_results": {"notes": ["The conductivity isn't settled, since the calculation gives its phonons a mean width of 25.5% of their frequencies, counting none as over 100%, which is too wide for the method, whose limit is 8%. That width may be the method's error, since the crystal has stiff bonds, with phonons up to 3225 cm⁻¹, and where such bonds swing, as in a molecular ion, this method can overstate four-phonon scattering. Without four-phonon scattering, whose calculated rates are unsure once they are so high, the mean width would be 2.2%. The fitted force constants give no imaginary phonon.", "Much of the heat would pass by tunnelling between modes, which this method overestimates in a crystal of weakly bound layers, chains or molecules. The solution itself came to 2.06 W/(m K), as a mean over directions. That and the figures below may be far off, and count as no values. In our tests, crystals that were too anharmonic mostly came out at 0.4 to 0.9 times their measured conductivities, but CuI at 4 times. The force constants were fitted to the forces in 40 randomly displaced supercells, with Born charges found by perturbation theory with PBEsol+U, on the crystal as relaxed in that, with a U of 7 eV on Cu.", "By direction, the solution came to 1.66 W/(m K) along a, 1.00 along b and 3.52 along c. The lowest isn't settled, since much of it is tunnelling between modes, which this method overestimates across weakly bound layers or chains.", "The heat capacity is 2.51 MJ/(m³ K). In displacements as large as classical thermal motion's, the cubic forces are 15% of the harmonic ones. The strongest bonds set that figure, which says little of a loosely held atom. Over all the modes, most of which carry little heat, the phonons' widths are on average 25.5% of their frequencies, and would be 2.2% without four-phonon scattering. Four-phonon collisions make 55% of the scattering of those that carry the heat.", "Half of the heat is carried by phonons below 90 cm⁻¹, and nine tenths below 318, in a spectrum that reaches 3225 and whose widest gap runs from 1573 to 2967. Half is carried by free paths of over 1.0 nm, in modes that hold 2.0% of the heat capacity. Half is carried by phonons that are faster than 2.2 km/s, and half by those that live longer than 0.47 ps. These medians follow whichever modes still carry the heat, so more scattering can raise them.", "By frequency, in steps of 50 cm⁻¹ from zero, the shares of the heat are 36, 15, 9, 6, 11, 8, 7 and 3%, with 5% above 400. By branch, counted from the lowest at each wavevector, the first 6 carry 16, 22, 8, 2, 3 and 2%, and the other 102 together 46%.", "These are the 8 modes with the largest shares of the heat on this mesh of 150 wavevectors, each with its number of equivalent wavevectors, its frequency, speed and lifetime, and their joint share: branch 2 at q = (1/5, 1/3, 1/5), ×8, 36 cm⁻¹, 2.2 km/s, 3.0 ps, 4.3%; branch 2 at q = (0, 2/3, 1/5), ×4, 41 cm⁻¹, 3.0 km/s, 3.3 ps, 3.7%; branch 1 at q = (1/5, 0, 0), ×2, 7 cm⁻¹, 1.6 km/s, 19 ps, 3.5%; branch 1 at q = (2/5, 0, 1/5), ×4, 35 cm⁻¹, 3.2 km/s, 1.9 ps, 2.4%; branch 2 at q = (0, 1/3, 0), ×2, 15 cm⁻¹, 1.5 km/s, 9.1 ps, 2.1%; branch 3 at q = (1/5, 0, 0), ×2, 48 cm⁻¹, 5.6 km/s, 0.89 ps, 2.0%; branch 2 at q = (2/5, 2/3, 1/5), ×8, 56 cm⁻¹, 3.4 km/s, 0.78 ps, 2.0%; branch 1 at q = (1/5, 0, 1/5), ×4, 22 cm⁻¹, 2.1 km/s, 2.7 ps, 1.9%. The modes nearest Γ also stand for the longer waves that the mesh misses, so their shares, and those of the lowest frequencies, depend on the mesh. The four-phonon rates are sampled at random, so the lifetime and share of a mode that is scattered mostly that way can be far off.", "It would be 50% higher without four-phonon scattering, the same with one isotope of each element, and the same by relaxation times, which treat every collision as resisting the flow. Tunnelling between modes gives 86% of it, or 1.8 W/(m K), which is left out of the shares of the heat above. In grains of 100 nm, whose walls scatter every phonon, it is 2.05 W/(m K), or 100% as much. That includes 1.8 W/(m K) of tunnelling, which was calculated again with the walls' scattering added to the modes' widths. Of the heat in those grains, tunnelling aside, half is carried below 100 cm⁻¹ and nine tenths below 322, and the lowest three branches carry 44%. Tunnelling isn't calculated again for the mean values without four-phonon scattering and with one isotope of each element, but is held at 1.8 W/(m K).", "By the fitted force constants, the lowest optical mode at Γ is 51 cm⁻¹, with 42% of its kinetic energy on C (31% on C3), 30% on Cu, 15% on N and 12% on H; and the lowest mode of the waves that double the cell, at q = (1/2, 1/2, 0), is 28 cm⁻¹, with 35% of its kinetic energy on Cu, 34% on C (24% on C3) and 24% on N. Under 40 cm⁻¹ the fit can be off by tens of cm⁻¹, and can hide a weak instability. A mode can be low because its atoms are heavy, so these shares needn't show which atom is held most loosely.", "At 600 K its phonons are strongly damped. Heat then also shifts their frequencies, which is left out, and can change the value by a third or more. The widths and the four-phonon share may be too high, and the conductivity too low, since the crystal has stiff bonds, with phonons up to 3225 cm⁻¹, and where such bonds swing, as in a molecular ion, this method can overstate four-phonon scattering. Hydrogen's zero-point motion is large, and its effect on the force constants is left out. In our test, r²SCAN gave LiH 1.5 times its measured conductivity, and NaH 3 times a pressed pellet's.", "In its harmonic spectrum, by frozen waves, a mode at Γ or on the zone's boundary is too soft, beside the calculation's noise, to be sure of its frequency or that it's real."]}, "run_times": {"this_property": ["Drawing of randomly displaced supercells: 3 s on 4 vCPUs (AMD EPYC).", "r²SCAN+rVV10 single point, 44 runs (spin-polarised): from 19 s (108 atoms, 6 k-points) to 92 s (180 atoms, 12 k-points) on 16 vCPUs (AMD EPYC), summing to 29 min.", "PBEsol+U single point, 2 runs (36 atoms, 36 k-points, spin-polarised): 8 s each on 16 vCPUs (AMD EPYC).", "PBEsol+U search for the lowest filling of the orbitals (36 atoms, 8 k-points, spin-polarised, light settings): 14 s on 4 vCPUs (AMD EPYC).", "PBEsol+U relaxation, 2 runs (36 atoms, spin-polarised): 18 s (105 k-points, 2 steps) and 29 s (36 k-points, 13 steps) on 16 vCPUs (AMD EPYC).", "PBEsol+U single point with band energies, 3 runs (36 atoms, 105 k-points, spin-polarised): from 20 s (bands at 34 k-points) to 30 s (bands at 48 k-points) on 16 vCPUs (AMD EPYC), summing to 78 s.", "PBEsol+U DFPT permittivity and Born charges with their ground state (36 atoms, 36 k-points, further k-points of its own for the field's response, spin-polarised): 46 s on 16 vCPUs (AMD EPYC).", "phono3py and FourPhonon, phonon Boltzmann transport with three-phonon scattering and randomly sampled four-phonon processes, after a fit of force constants to given forces (36 atoms, 150 three-phonon q-points): 6.2 min on 16 vCPUs (AMD EPYC).", "Together these used 10 vCPU-hours."]}}